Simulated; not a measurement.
{"formula": "CdSe", "space_group": "P6_3mc", "property": "electric field gradients and quadrupole couplings", "method": {"name": "r²SCAN+rVV10", "program": "dft", "known_error": "In our tests on 74 crystals, 83 quadrupole couplings of various elements lay typically 10% from the measured ones, and within 25% four times in five, though small ones can be far off."}, "notes": ["The gradients are for atoms at rest. Vzz is the tensor's principal value of largest size. A site's number counts its element's sites in the structure's order.", "The remaining notes are on the crystal's structure and ground state.", "A crystal with this formula and space group has been made, but this one began from another, predicted structure, and needn't have the same arrangement of atoms."], "caution": "The crystal's structure or ground state is in some doubt; see the notes after the results.", "values": {"sites": {"Cd1": {"Vzz_1e21_V_per_m2": 0.24, "asymmetry": 0.0, "Vzz_axis": "along c (towards a neighbouring Se)"}, "Cd2": {"Vzz_1e21_V_per_m2": -0.081, "asymmetry": 0.0, "Vzz_axis": "along c (towards a neighbouring Se)"}, "Se1": {"Vzz_1e21_V_per_m2": -0.015, "asymmetry": 0.0}, "Se2": {"Vzz_1e21_V_per_m2": 0.166, "asymmetry": 0.0}}}, "structure": {"cell": {"a": 4.316, "c": 14.081}, "sites": [["Cd", "2a", 0, 0, 0], ["Cd", "2b", "1/3", "2/3", 0.2501], ["Se", "2a", 0, 0, 0.1877], ["Se", "2b", "1/3", "2/3", 0.4379]], "relaxed_in": "r²SCAN+rVV10", "starting_structure": "a calculated one from the Open Quantum Materials Database"}, "ground_state": {"method": "r²SCAN+rVV10", "program": "dft", "energy_above_hull_meV_per_atom": 0, "magnetic_order": "none"}, "notes_on_the_results": {"notes": ["The remaining notes are on the crystal's structure and ground state.", "At its size, the gap in r²SCAN+rVV10 is typically 20 to 40% too narrow, by our tests, and can be under half the real one."]}, "run_times": {"this_property": ["r²SCAN+rVV10 single point with electric field gradients (8 atoms, 243 k-points): 15 s on 4 vCPUs (AMD EPYC)."]}}